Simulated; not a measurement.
{"formula": "In4Te3", "space_group": "Pnnm", "property": "an insulator's quasiparticle gap, with spin–orbit coupling", "method": {"name": "G₀W₀ with spin–orbit coupling, starting from the crystal as relaxed in r²SCAN+rVV10", "program": "dft", "run_in": "G₀W₀ with spin–orbit coupling", "as_run": ["G₀W₀ from r²SCAN, by the DFT code, on the structure that r²SCAN+rVV10 relaxed in the DFT code, with the screening's full dependence on frequency and without phonons. Each band edge is then moved as spin–orbit coupling moves it in r²SCAN."], "by_quantity": ["band gap, least direct gap: G₀W₀ from r²SCAN, plus r²SCAN's shift by spin–orbit coupling"], "in_general": "One step of many-body perturbation theory corrects the band edges, usually r²SCAN's. With elements beyond Ni, each then moves as spin–orbit coupling moves it in r²SCAN. Excitons and phonons are left out. On 23 heavy-atom crystals it missed measured gaps by 0.2 eV on average and 0.9 at worst, mostly too wide. Beyond those, CsF's was 0.8 too narrow. Copper's filled d levels make gaps about 1 eV too narrow, probably partly because our basis is incomplete. The DFT code calculates the quasiparticle levels, and r²SCAN's with and without the coupling. Our own scripts extrapolate the first in plane waves and k-points, interpolate them onto the crystal's denser bands, and add the coupling's effect.", "caveats": ["No parameter was fitted to measurement, but r²SCAN is G₀W₀'s usual start here because it came nearest to measured gaps in tests, which may have included this crystal."]}, "notes": ["G₀W₀ from r²SCAN, by the DFT code, on the structure that r²SCAN+rVV10 relaxed in the DFT code, with the screening's full dependence on frequency and without phonons. Each band edge is then moved as spin–orbit coupling moves it in r²SCAN."], "structure": {"cell": {"a": 12.838, "b": 15.713, "c": 4.454}, "sites": [["In", "4g", 0.0257, 0.1852, 0], ["In", "4g", 0.1063, 0.4292, 0], ["In", "4g", 0.1456, 0.0375, 0], ["In", "4g", 0.1554, 0.7145, 0], ["Te", "4g", 0.3525, 0.4241, 0], ["Te", "4g", 0.3598, 0.0961, 0], ["Te", "4g", 0.3628, 0.7758, 0]], "relaxed_in": "r²SCAN+rVV10", "starting_structure": "a measured one from the Crystallography Open Database"}, "values": {"band_gap_by_G₀W₀_plus_r²SCAN's_shift_by_spin–orbit_coupling_in_eV": 0.55, "least_direct_gap_by_G₀W₀_plus_r²SCAN's_shift_by_spin–orbit_coupling_in_eV": 0.55, "excess_of_the_least_direct_gap_over_the_band_gap_by_G₀W₀_plus_r²SCAN's_shift_by_spin–orbit_coupling_in_eV": 0}, "notes_on_the_results": {"notes": ["Band gap in G₀W₀, with spin–orbit coupling: 0.55 eV, direct, at Γ. Without the coupling the band gap is 0.57 eV. The steps and the error that follow are of that gap.", "In r²SCAN without rVV10, G₀W₀'s two edge states lie 0.34 eV apart. With bare exact exchange in place of r²SCAN's exchange and correlation they would lie 3.4 eV apart, so screening takes back 2.9 eV. The quasiparticles' weights Z are 0.75 at the top and 0.76 at the bottom.", "Convergence: 24 k-points, with the screening and the empty bands cut off at 100 eV, give an unconverged 0.55 eV. Extrapolating the mesh, from 8 and 24 points, changes that by +0.02 eV. Extrapolating the basis, by runs with harder PAW files and cutoffs of up to 260 eV on a coarser mesh, and by a remainder that is fitted to higher cutoffs in small cells, changes it by 0.00 eV. The numerical error is about ±0.06 eV, mostly from the basis.", "With the coupling, r²SCAN's least direct gap is 0.31 eV. Its bands are taken not to be inverted, since the states on the gap's two sides don't exchange their weights on the elements."], "on_the_method": {"caveats": ["The numerical error is about ±0.06 eV, mostly from the basis."], "uncertainty_of_the_calculation": {"band gap": "0.06 eV"}}}, "run_times": {"this_calculation": ["G₀W₀@r²SCAN quasiparticle energies with their ground state, 3 runs (28 atoms): from 34 s (2 k-points, 2,240 bands, 100 eV screening cutoff) to 1.7 min (2 k-points, 2,459 bands, 105 eV screening cutoff) on 16 vCPUs, summing to 3.6 min.", "G₀W₀@r²SCAN quasiparticle energies with their ground state, 4 runs (28 atoms): from 95 s (8 k-points, 2,240 bands, 100 eV screening cutoff) to 9.6 min (2 k-points, 8,818 bands, 260 eV screening cutoff) on 60 vCPUs (AMD EPYC), summing to 17 min.", "r²SCAN+rVV10 single point with band energies, 3 runs (28 atoms, 24 k-points): from 9 s (bands at 2 k-points) to 14 s (bands at 1 k-point) on 16 vCPUs, summing to 34 s.", "r²SCAN single point, 2 runs (28 atoms): 38 s (12 k-points) and 64 s (60 k-points) on 4 vCPUs (Intel Xeon 6975P-C).", "r²SCAN single point with band energies (28 atoms, 24 k-points, bands at 66 k-points): 4 s on one H100 GPU.", "r²SCAN single point with band energies, 2 runs (28 atoms, 24 k-points): 25 s (bands at 1 k-point) and 34 s (bands at 4 k-points) on 4 vCPUs.", "r²SCAN single point with band energies (28 atoms, 20 k-points, bands at 9 k-points): 20 s on 16 vCPUs (Intel Xeon).", "r²SCAN+SOC single point with band energies, 2 runs (28 atoms, 20 k-points): 43 s (bands at 9 k-points) and 59 s (with a search for the band edges over many further k-points) on 16 vCPUs.", "Together these used 19 vCPU-hours and 4 s of an H100."]}}